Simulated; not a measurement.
{"formula": "LaGaO3", "space_group": "Pnma", "property": "relaxed structure and ground state", "method": {"name": "LDA", "program": "dft", "in_general": "The crystal is relaxed with density functional theory in a plane-wave PAW code, using LDA, the local density approximation, with spin. DFT starts from a learned potential's guess (PET-MAD or PET-OMat) where that lies near the starting structure, and from the starting structure too where the guess goes far. A few collinear magnetic orders are tried wherever a moment survives, and the relaxation keeps the starting symmetry unless such an order lowers it. All this is at 0 K, for perfectly ordered crystals, without zero-point energy, spin–orbit coupling, a Hubbard U or long-range dispersion forces.", "caveats": ["Its PAW files were made for PBE, and in tests two programs' LDA formation energies typically differed by 0.01 eV per atom, and by 0.02 in oxides."]}, "structure": {"cell": {"a": 5.431, "b": 7.681, "c": 5.458}, "sites": [["La", "4c", 0.0228, 0.25, 0.4942], ["Ga", "4a", 0, 0, 0], ["O", "4c", -0.0092, 0.25, 0.9292], ["O", "8d", 0.2248, 0.5382, 0.7254]], "relaxed_in": "LDA", "starting_structure": "a measured one from the Crystallography Open Database", "before_relaxation": {"space_group": "Pnma", "cell": {"a": 5.49, "b": 7.771, "c": 5.523}, "sites": [["La", "4c", 0.0175, 0.25, 0.4964], ["Ga", "4a", 0, 0, 0], ["O", "4c", 0.005, 0.25, 0.9335], ["O", "8d", 0.219, 0.5371, 0.72]]}}, "values": {"volume_Å3_per_atom": 11.38, "density_g_per_cm3": 7.49, "formation_energy_eV_per_atom": -3.043, "band_gap_eV": 3.94, "least_direct_gap_eV": 4.06, "magnetic_order": "none"}, "measured": ["Measured at an unlisted temperature: a = 5.490 Å, b = 7.771 Å and c = 5.523 Å (Vasylechko et al., Materials Research Bulletin 35, 333, 2000; COD 1526869). The relaxed volume is 3.4% smaller. In the measured cell, the relaxed fractional coordinates put every atom within 0.09 Å of its measured place."], "notes_on_the_results": {"notes": ["Relaxed LaGaO₃: space group Pnma, 20 atoms in the primitive cell, 11.38 Å³ per atom, 7.49 g/cm³", "Neighbours: La has 9 O at 2.38 to 2.92 Å [3 more O at 3.09 to 3.14 Å]. Ga has 6 O at 1.96 Å [GaO₆ octahedron]. O1 has 2 Ga at 1.96 Å (157° apart) and 3 La (1 at 2.38, 1 at 2.58 and 1 at 2.92 Å). O2 has 2 Ga at 1.96 Å (159° apart) and 3 La (1 at 2.43, 1 at 2.58 and 1 at 2.77 Å). The shortest La–Ga distance is 3.23 Å, La–La 3.81 Å and Ga–Ga 3.84 Å.", "Formation energy: −3.043 eV per atom, from double hcp La (space group P6_3/mmc), α-Ga (space group Cmce) and O₂ molecules.", "Magnetism: no moments survive from a start with parallel spins.", "Band gap (LDA): 3.94 eV, indirect, from the zone-boundary point k = (0.5, 0, 0.5) to Γ. The least direct gap is 4.06 eV, at Γ. Here k is in the reciprocal axes of the conventional cell."]}, "run_times": {"this_calculation": ["LDA single point, 2 runs (20 atoms): 9 s (36 k-points, spin-polarised) and 10 s (200 k-points) on 4 vCPUs (AMD EPYC).", "LDA relaxation (20 atoms, 36 k-points, 7 steps): 23 s on 4 vCPUs (AMD EPYC).", "LDA single point with band energies, 2 runs (20 atoms, 36 k-points): 7 s (bands at 25 k-points) and 14 s (bands at 73 k-points) on 4 vCPUs (AMD EPYC).", "Together these used 4.2 vCPU-minutes."]}}